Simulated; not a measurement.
{"formula": "CaIrIn2Ga2", "space_group": "Pmma", "property": "surface energy and work function", "of": {"face": "(1 0 0)", "terminations": ["half a plane of In, with Ga at 0.47 Å beneath it as cut", "half a plane of In, with CaIrGa at 1.61 Å beneath it as cut"]}, "method": {"name": "r²SCAN on a slab", "program": "dft", "known_error": "In our r²SCAN tests, work functions were 0.2 eV too low on average and up to 0.7 (37 faces of 16 crystals), and five elements' mean surface energies within 21% of measurement; compounds' are untested."}, "notes": ["The surface stress is rough: in our test on one face of a metal, it went from 0.8 to 1.9 N/m with the mesh and the thickness.", "The cut leaves half of one plane on each side, and a face that ends in a whole plane can have very different values.", "The slab's two sides differ, so its energy and stress are their means, and any pair of numbers is in the order of the terminations.", "The slab is bare and stoichiometric. A learned potential (PET-OMat) chose its cut and starting positions, from which r²SCAN relaxed it, with its middle held. A reconstruction may have been missed, and no other thickness was tried.", "The values leave out spin–orbit coupling."], "caution": "Some of these results are doubtful; see the notes after them.", "values": {"mean_surface_energy_J_per_m2": 1.23, "work_function_eV": [4.11, 3.83], "mean_tensile_surface_stress_averaged_over_directions_N_per_m": 0.4, "outer_atoms_move_out_from_slab_middle_A": [{"In": -0.03}, {"In": -0.13}]}, "structure": {"cell": {"a": 8.328, "b": 4.146, "c": 7.167}, "sites": [["Ca", "2e", 0.25, 0, 0.3876], ["Ir", "2e", 0.25, 0, 0.8351], ["In", "4j", 0.0568, 0.5, 0.6963], ["Ga", "2a", 0, 0, 0], ["Ga", "2f", 0.25, 0.5, 0.0653]], "relaxed_in": "r²SCAN", "starting_structure": "a calculated one from the Open Quantum Materials Database", "slab": {"atoms": 48, "thickness_A": 16.7, "surface_cell": {"a": 7.17, "b": 8.29, "gamma": 90.0}}}, "ground_state": {"method": "r²SCAN", "program": "dft", "energy_above_hull_meV_per_atom": 3, "magnetic_order": "none"}, "notes_on_the_results": {"notes": ["Relaxing moves Ga atoms by up to 1.5 Å, so the values are of a face that has rearranged, and may no longer end as it was cut.", "The cut breaks 13.5 Ca–In (3.34 to 3.43 Å), 10.1 In–Ga (3.04 to 3.10 Å), 6.7 Ga–Ga (2.97 Å), 3.4 Ca–Ga (3.47 Å), 3.4 In–In (2.97 to 3.22 Å), 3.4 Ir–Ga (2.39 Å) and 3.4 Ir–In (2.81 Å) bonds per nm², for the two new faces together.", "Another cut of this face gives 1.3 J/m², as the mean of its two sides.", "Another cut of this face gives 1.27 J/m²."]}, "run_times": {"this_property": ["The learned potential PET-OMat, first guess at the structure, which DFT may not use (12 atoms): 8 s on 4 vCPUs (Intel Xeon).", "The learned potential PET-OMat, screening and relaxations of candidate slabs, 3 runs (at most 112 atoms): from 71 s (1 face) to 5.6 min (13 faces) on 16 vCPUs (AMD EPYC), summing to 8.4 min.", "r²SCAN relaxation in a fixed cell, 6 runs (cell with vacuum): from 36 s (24 atoms, 45 k-points, 5 steps) to 4.5 min (48 atoms, 30 k-points, 10 steps) on 16 vCPUs, summing to 12 min.", "r²SCAN single point, 12 runs: from 20 s (12 atoms, 840 k-points) to 1.9 min (48 atoms, 56 k-points, cell with vacuum) on 16 vCPUs, summing to 13 min.", "Together these used 8.8 vCPU-hours.", "These runs were for 6 cuts of its faces together."]}}